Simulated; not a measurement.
{"formula": "Y4RuIr", "space_group": "P2_1/c", "property": "plasma frequency and Fermi velocity", "method": {"name": "r²SCAN", "program": "The DFT code and BoltzTraP2 26.3.1", "known_error": "In our tests on 28 metals, its plasma frequencies missed the measured ones by 13% in the median and were mostly too high, most of all in the magnets Fe and FeSn, at 1.7 and 2.6 times the measured."}, "notes": ["BoltzTraP2 interpolated the bands from 1373 irreducible k-points. The sums over the Fermi surface are at 300 K, without spin–orbit coupling. The plasma frequency is Drude's, unscreened. All electrons are taken to have one mean free path λ, which isn't calculated. Correlations that make electrons heavier are left out."], "caution": "The crystal's structure or ground state is in some doubt; see the notes after the results.", "structure": {"cell": {"a": 6.813, "b": 6.811, "c": 6.811, "beta": 90.45}, "sites": [["Y", "4e", 0.1635, 0.1658, 0.6674], ["Y", "4e", 0.3323, 0.6651, 0.6638], ["Ru", "2a", 0, 0, 0], ["Ir", "2d", 0.5, 0, 0.5]], "relaxed_in": "r²SCAN", "starting_structure": "a calculated one from the Alexandria database"}, "values": {"plasma_frequency_eV": 2.37, "rms_fermi_velocity_1e5_m_per_s": 3.46, "resistivity_times_mean_free_path_1e-16_ohm_m2": 31.7, "lowest_plasma_frequency_eV": 2.33, "highest_plasma_frequency_eV": 2.41, "resistivity_times_mean_free_path_along_best_axis_1e-16_ohm_m2": 30.5, "resistivity_times_mean_free_path_along_worst_axis_1e-16_ohm_m2": 33.1}, "ground_state": {"method": "r²SCAN", "program": "dft", "energy_above_hull_meV_per_atom": 60, "magnetic_order": "none"}, "notes_on_the_results": {"notes": ["The plasma frequency is 2.41 eV at 13° from a, 2.37 along b and 2.33 at 13° from the normal to the ab plane, with a root mean square of 2.37. On their own k-mesh, these sums have 0.47 states per eV and atom at the Fermi level.", "The resistivity times λ is 30.5 × 10⁻¹⁶ Ω m² at 22° from [10−1], 31.8 along b and 33.1 at 22° from [101], with a harmonic mean of 31.7.", "The remaining notes are on the crystal's structure and ground state.", "Another structure of this formula, one from Alexandria in space group C2/c, lies 50 meV per atom below the crystal."]}, "run_times": {"this_property": ["r²SCAN single point with band energies, 8 runs (12 atoms, 128 k-points): from 16 s (bands at 78 k-points) to 58 s (bands at 320 k-points) on 16 vCPUs, summing to 4.6 min.", "BoltzTraP2, band interpolation and Boltzmann transport, 4 runs (12 atoms, 6 bands): from 2 s (78 irreducible k-points) to 7 s (1,373 irreducible k-points) on 4 vCPUs (Intel Xeon), summing to 14 s.", "Together these used 75 vCPU-minutes."]}}